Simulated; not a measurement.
{"formula": "Fr2BiInI6", "space_group": "Fm-3m", "property": "spin–orbit splittings at the band edges", "method": {"name": "r²SCAN with spin–orbit coupling", "program": "dft", "known_error": "In our tests on 11 semiconductors with no atom heavier than tellurium, r²SCAN's split-off energies were typically 5% under the measured ones (in Carrier and Wei, arXiv:cond-mat/0403409), while its gaps are usually too narrow, and its spin splittings have had only one test against measurement (Sakano et al., arXiv:1205.3005)."}, "notes": ["The bands, and so the gap, were made self-consistent with spin–orbit coupling, with no atom moved.", "The crystal has an inversion, which with time reversal keeps every level twofold, so no band's spins are split.", "The remaining notes are on the crystal's structure and ground state.", "Nearly all the compounds of Fr from which the hull is built are copies of like elements' compounds, so a missing competing phase is likelier than usual.", "The ground state's two gaps alone don't show whether spin–orbit coupling has inverted the bands.", "Without spin–orbit coupling, the gap in r²SCAN+rVV10 of a compound of Pb, Bi or Po can be far wider than the real one, as it is in PbTe and Bi₂Te₃."], "caution": "Some of these results are doubtful; see the notes after them.", "structure": {"cell": {"a": 12.426}, "sites": [["Fr", "8c", 0.25, 0.25, 0.25], ["Bi", "4a", 0, 0, 0], ["In", "4b", 0.5, 0.5, 0.5], ["I", "24e", 0.2468, 0, 0]], "relaxed_in": "r²SCAN+rVV10", "starting_structure": "a guess, made by putting other elements into another crystal's structure, with its cell estimated from like compounds, by learned potentials and a fit to DFT's volumes"}, "values": {"r²SCAN_gap_without_the_coupling_eV": 0.29, "r²SCAN_gap_with_the_coupling_eV": 0.26, "valence_top_at": "X", "conduction_bottom_at": "X", "valence_spin_splitting_meV": 0, "valence_spin_splitting_coefficient_α_eV_Å": 0, "conduction_spin_splitting_meV": 0, "conduction_spin_splitting_coefficient_α_eV_Å": 0}, "ground_state": {"method": "r²SCAN+rVV10", "program": "dft", "energy_above_hull_meV_per_atom": 31, "magnetic_order": "none"}, "notes_on_the_results": {"notes": ["In so narrow a gap the coupling may have inverted the bands, which this calculation doesn't check.", "Without the coupling, the conduction edge at Γ is a threefold level. With it, the second pair of levels there lies 666 meV higher than the first, and the third 666 meV higher. The closest fit to one threefold level has a split-off energy of 666 meV. That doesn't count as a value, since the coupling may have carried the level past the other edge.", "Without the coupling, the valence edge isn't a threefold level that lies clear of the other bands, so it gets no split-off energy."]}, "run_times": {"this_property": ["r²SCAN single point, 2 runs (10 atoms): 19 s (3×3×3 k-mesh) and 26 s (5×5×5 k-mesh) on 4 vCPUs (Intel Xeon).", "r²SCAN single point with band energies, 3 runs (10 atoms, 4×4×4 k-mesh): from 10 s (bands at 5 k-points) to 46 s (bands at 20 k-points) on 4 vCPUs, summing to 83 s.", "r²SCAN+SOC single point with band energies (10 atoms, 3×3×3 k-mesh, with a search for the band edges over many further k-points): 3.5 min on 16 vCPUs (Intel Xeon).", "Together these used 65 vCPU-minutes."]}}